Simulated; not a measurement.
{"formula": "Sc2RhAl3", "space_group": "P6_3/mmc", "property": "relaxed structure and formation energy", "method": {"name": "r²SCAN", "program": "dft", "known_error": "On alloys and other crystals with few anions or none in our tests, it missed measured formation enthalpies by 0.05 eV per atom and volumes by 1.5% on average. Its competing phases and elements may have used one too. Put on one zero, their energies agreed within 0.13 meV per atom in nine of ten, but about one magnetic run in fifty ended in another state."}, "notes": ["A learned potential took the relaxation's first steps, and DFT finished it. No distortion of lower symmetry was looked for, except any that an order of spins or orbitals brings, so the crystal may be unstable against one.", "The hull is built from a list of measured and predicted phases of these elements, in the same method. Most of those were relaxed by a learned potential and then loosely by DFT, which in a few left the potential's cell as it was.", "In our tests the cohesive energies of 22 transition metals missed by 0.4 eV per atom on average, and a compound carries its elements' errors in proportion.", "The states at the Fermi level are averaged over about 0.1 eV.", "The formation energy is relative to hcp Sc (ferromagnetic in r²SCAN, unlike the real metal; the moments lower that metal by about 40 meV per Sc atom), fcc Rh and fcc Al.", "Our list of phases has no other structure of this formula, so none was compared."], "caution": "Some of these results are doubtful; see the notes after them.", "structure": {"cell": {"a": 5.311, "c": 8.417}, "sites": [["Sc", "4f", "1/3", "2/3", 0.0571], ["Rh", "2a", 0, 0, 0], ["Al", "6h", 0.8338, 0.6676, 0.25]], "relaxed_in": "r²SCAN", "before_relaxation": {"source": "a calculated one from the Open Quantum Materials Database", "space_group": "P6_3/mmc", "cell": {"a": 5.328, "c": 8.449}, "sites": [["Sc", "4f", "1/3", "2/3", 0.0568], ["Rh", "2a", 0, 0, 0], ["Al", "6h", 0.8332, 0.6664, 0.25]]}}, "values": {"formation_energy_eV_per_atom": -0.818, "energy_above_hull_meV_per_atom": 0, "cohesive_energy_eV_per_atom": 4.86, "band_gap_eV": 0.0, "states_at_fermi_level_per_eV_per_atom": 0.31, "unenhanced_sommerfeld_coefficient_mJ_per_K2_per_mol_of_atoms": 0.74, "density_g_per_cm3": 4.42, "volume_Å3_per_atom": 17.13, "magnetic_order": "ferromagnetic", "kind_of_order_is_decided_in_this_method": true, "net_moment_μB_per_formula_unit": 0.33, "dimensions_of_bonding": 3, "is_polar": false, "nearest_neighbours_Å": {"Rh–Al": 2.6, "Sc–Al": 3.01}, "neighbours": {"Sc": "9 Al (3 at 3.01 and 6 at 3.11 Å), 3 Rh at 3.10 Å and 4 Sc (3 at 3.21 and 1 at 3.25 Å)", "Rh": "6 Al at 2.60 Å and 6 Sc at 3.10 Å [icosahedron]", "Al": "2 Rh at 2.60 Å, 4 Al (2 at 2.65 and 2 at 2.66 Å) and 6 Sc (2 at 3.01 and 4 at 3.11 Å) [icosahedron]"}, "lowest_mixture_of_other_formulas": [{"formula": "Sc6Rh5Al7", "space_group": "P6_3/mcm", "share_of_atoms": 0.6, "formation_energy_eV_per_atom": -0.96, "structure_is_by_analogy": true}, {"formula": "ScAl2", "space_group": "Fd-3m", "share_of_atoms": 0.4, "formation_energy_eV_per_atom": -0.53, "structure_is_from": "the Materials Project"}], "energy_above_that_mixture_meV_per_atom": -30}, "notes_on_the_results": {"notes": ["The relaxed crystal is itself among the listed phases, one from OQMD.", "DFT often gives a metal weak moments that the real one lacks, so this one's may not be real."]}, "run_times": {"relaxation_and_ground_state": ["The learned potential PET-MAD, first guess at the structure, which DFT may not use (12 atoms): 25 s on 4 vCPUs (Intel Xeon).", "r²SCAN single point, 8 runs (12 atoms): from 11 s (320 k-points, light settings) to 53 s (320 k-points, spin-polarised, light settings) on 4 vCPUs (AMD EPYC), summing to 2.9 min.", "r²SCAN single point, 4 runs (spin-polarised): from 11 s (12 atoms, 600 k-points) to 50 s (24 atoms, 160 k-points, light settings) on 16 vCPUs (AMD EPYC), summing to 96 s.", "r²SCAN relaxation, 3 runs (12 atoms): from 7 s (245 k-points, 4 steps) to 12 s (245 k-points, spin-polarised, 5 steps) on 16 vCPUs (AMD EPYC), summing to 29 s.", "r²SCAN single point with band energies (12 atoms, 600 k-points, bands at 112 k-points, spin-polarised): 15 s on 16 vCPUs (AMD EPYC).", "Together these used 50 vCPU-minutes."]}}